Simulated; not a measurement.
{"material": "amorphous SiO₂/largely crystalline HfO₂ with an oxide layer of Ti", "family": "dipole layers between amorphous silica and largely crystalline hafnia", "design": {"dopant": "Ti", "codopant": null, "share": 50}, "added_cations_1e14_per_cm2": {"Ti": 7.26}, "method": "Learned potentials made this structure. NEP89 quenched the two films, and PET-MAD relaxed them, and then, with every mass set to 25 u, melted the middle of the stack at 5000 K, held it at 3200 K for 4.5 ps, cooled it to 1400 K in 9 ps and then to 100 K, and relaxed it. r²SCAN at 500 eV (PAW, Γ point, dipole correction) then relaxed it for up to 12 steps, towards 0.12 eV/Å. Atoms tagged 0 stayed where the potentials put them, and those tagged 2 moved as one body. The undoped stacks' and crystalline oxides' values were calculated beforehand in the DFT code, with the same PAW files. A threshold shift is the vacuum step of a blank, which is the same stack with a layer of HfO₂, less this stack's.", "check_against_measurements": "This method missed its check: for six elements, differences between mean shifts were 0.32 V off, where 0.25 was allowed and predicting no change gives 0.44. That supports a large change's direction, and not its size. The other quantities are unchecked. Measured with Ti alone, in other stacks: about +0.25 V for 1 nm of its oxide (Maeng et al., Applied Physics Letters 96, 082905, 2010).", "limits": "There is no silicon channel, gate metal or fixed charge, and the layer was put at the interface by hand. The potentials have no explicit long-range electrostatics. PET-MAD's energies favour large dipoles more than r²SCAN's do, so it probably exaggerates differences between layers. The slab's free faces can set its gap. The melt's height is fixed by an assumed volume for each oxide, which the added thickness mostly repeats.", "note": "This is one small glass. Its step scatters from glass to glass by 0.6 to 1.2 V, depending on the layer, so only the mean of many is a prediction. A state's shares are as the DFT code divides it among the atoms, and another division would give other shares.", "zero_of_the_shifts": "The blank only adds HfO₂ to HfO₂, which should shift nothing, yet its vacuum step lies 0.26 ± 0.05 V from that of the stack with no layer, for an unknown cause. So the zero of these shifts is unsure by about that much, and those from the blank were mostly more negative than the measured ones. This layer's mean shift is negative from the blank and positive from the stack with no layer, so the calculation doesn't show which way it moves a threshold.", "threshold_shift_of_all_cells_V": {"mean": -0.029, "standard_error": 0.062, "cells": 127, "mean_from_the_stack_with_no_layer": 0.234}, "r2SCAN": {"vacuum_step_hafnia_less_silica_eV": -1.775, "slab_gap_eV": 3.35, "highest_filled_state_shares": {"O": 0.95, "Si": 0.01, "Hf": 0.03, "Ti": 0.01}, "lowest_empty_state_shares": {"O": 0.21, "Si": 0.0, "Hf": 0.04, "Ti": 0.75}, "threshold_shift_V": 0.437, "largest_force_left_eV_per_angstrom": 0.069, "dopants": {"Ti": {"effective_coordination_number": 4.71, "oxygen_bond_angstrom": 1.894, "share_of_its_oxygens_on_Si": 0.32, "share_of_its_oxygens_on_Hf": 0.58}}, "Si_O_Si_bridges": 42, "oxygens_on_one_Si": 12, "O_O_bonds": 0}, "structure_from_the_learned_potentials": {"cell_angstrom": [10.5, 10.5, 29.0], "elements": "O Si O O O O Si O O O Si O O O Si O O Si O Si O Si O O O Si O Si Si O Si Si O O O O Si O O O O O Si O O O O O Si Si Si Si O O O O O O O O Si O O Si Si Si O O Si O Si O Hf O O O Hf Hf Hf O O O Hf Hf O O O Hf Hf O O Hf O O O O Hf O O Hf Hf Hf O O O O O O Hf O Hf O O O O O Hf O Hf Hf O Hf O Hf O O O O O O Hf O Hf O O O O O Hf Hf O O O O O O O O Ti O Ti Ti O O O Ti O Ti Ti O Ti O O O O O Ti O", "tags": "101011110110010110111010100010111101110000100001001010100100000101101100222222211122122112121111122112221122211121212121212121212211221212111211111111111111111111111111", "positions_angstrom": [[5.27, 1.479, 12.937], [9.276, 6.598, 8.896], [1.212, 10.121, 10.012], [2.996, 5.014, 5.179], [6.853, 2.582, 11.128], [7.243, 8.32, 11.638], [10.085, 6.889, 13.655], [0.444, 0.569, 12.391], [1.563, 6.036, 6.91], [8.382, 6.232, 10.237], [0.481, 2.171, 12.248], [9.256, 2.443, 7.463], [2.486, 1.594, 8.903], [8.517, 9.665, 13.623], [8.118, 1.306, 7.352], [8.169, 0.356, 11.204], [1.764, 7.793, 11.446], [5.619, 5.34, 8.45], [3.268, 0.367, 11.38], [2.668, 0.283, 9.856], [6.765, 3.641, 13.702], [3.418, 9.474, 7.433], [10.327, 2.692, 16.561], [8.483, 7.932, 8.377], [9.852, 0.726, 18.33], [4.455, 5.193, 5.882], [5.246, 6.572, 5.519], [1.819, 4.564, 6.246], [4.766, 0.22, 12.012], [4.248, 5.209, 7.54], [0.6, 2.174, 15.256], [0.812, 3.677, 10.391], [0.891, 5.994, 13.192], [1.267, 5.205, 10.732], [0.328, 7.123, 8.842], [6.277, 5.971, 12.134], [8.354, 9.471, 12.008], [1.783, 2.696, 11.325], [0.644, 3.569, 8.75], [4.739, 2.2, 7.596], [10.146, 8.079, 6.468], [4.772, 8.794, 6.857], [7.691, 6.763, 11.618], [6.522, 4.073, 7.931], [7.016, 1.912, 6.318], [3.622, 9.763, 9.036], [6.17, 6.789, 7.978], [5.696, 0.263, 10.666], [5.922, 2.996, 6.84], [5.887, 7.631, 6.604], [7.032, 1.143, 10.367], [8.675, 8.676, 6.952], [0.352, 2.785, 13.768], [8.685, 10.321, 7.001], [9.99, 3.063, 11.218], [0.257, 4.085, 6.143], [2.465, 3.141, 6.767], [8.812, 6.448, 12.732], [2.119, 8.528, 7.286], [7.323, 1.287, 8.767], [10.026, 3.853, 7.597], [3.101, 0.407, 6.7], [5.366, 3.873, 5.58], [4.848, 5.344, 11.511], [0.922, 7.451, 7.349], [6.001, 2.86, 12.503], [4.78, 3.858, 12.085], [9.201, 5.213, 7.997], [1.845, 6.247, 11.854], [5.125, 5.385, 9.949], [3.167, 1.871, 7.448], [7.318, 8.254, 6.114], [9.802, 2.35, 22.292], [8.447, 9.353, 23.752], [3.196, 5.849, 23.762], [8.446, 5.849, 23.753], [9.814, 5.848, 22.285], [7.145, 4.097, 23.391], [9.814, 9.35, 22.283], [9.578, 5.877, 20.225], [1.859, 0.408, 17.663], [9.532, 4.286, 18.385], [1.9, 7.599, 23.392], [7.151, 7.6, 23.383], [1.699, 5.838, 20.083], [8.388, 0.613, 21.802], [5.997, 2.351, 23.82], [6.092, 5.358, 14.512], [8.358, 7.622, 19.7], [3.138, 4.092, 21.811], [0.907, 8.687, 16.17], [1.892, 0.601, 23.399], [4.302, 0.408, 18.177], [4.269, 9.34, 20.145], [6.869, 0.622, 18.13], [4.345, 4.742, 15.047], [5.726, 9.329, 18.4], [0.744, 2.35, 23.821], [5.667, 4.097, 22.007], [5.629, 2.175, 18.505], [2.878, 4.14, 19.649], [4.562, 5.85, 22.289], [0.418, 4.097, 22.009], [6.006, 5.855, 23.812], [9.9, 7.427, 18.307], [7.064, 5.911, 19.84], [3.15, 7.602, 21.807], [5.666, 0.604, 22.007], [4.55, 2.351, 22.298], [9.542, 2.442, 20.096], [2.814, 0.487, 19.623], [7.073, 9.318, 19.897], [6.007, 9.348, 23.813], [7.053, 2.264, 20.036], [5.677, 7.601, 21.995], [1.734, 9.242, 19.571], [7.145, 0.602, 23.39], [0.278, 8.4, 13.58], [4.561, 9.351, 22.291], [0.273, 9.426, 18.054], [3.188, 2.352, 23.78], [3.057, 7.547, 19.676], [8.389, 4.09, 21.803], [8.047, 4.063, 19.75], [0.755, 5.853, 23.816], [7.111, 7.64, 18.014], [3.196, 9.352, 23.763], [1.717, 2.254, 19.615], [0.418, 0.604, 22.008], [3.137, 0.613, 21.812], [5.726, 5.888, 18.31], [4.53, 7.621, 18.248], [1.893, 4.097, 23.398], [8.438, 2.351, 23.771], [3.855, 10.403, 15.359], [0.429, 7.6, 21.999], [3.908, 4.804, 17.886], [8.402, 7.602, 21.798], [8.285, 0.595, 19.669], [7.599, 7.746, 16.004], [9.573, 9.343, 20.064], [0.754, 9.347, 23.814], [6.507, 3.969, 18.295], [1.422, 4.193, 18.186], [6.028, 9.147, 16.269], [9.648, 8.797, 11.272], [1.908, 7.083, 17.983], [4.327, 2.534, 16.879], [0.127, 2.655, 18.42], [3.605, 7.706, 15.309], [0.791, 9.361, 11.603], [3.241, 1.023, 16.527], [0.317, 0.578, 15.147], [4.841, 9.443, 13.002], [4.311, 5.8, 20.131], [0.342, 5.786, 18.777], [2.202, 2.47, 15.628], [4.879, 8.879, 14.775], [2.073, 7.244, 16.168], [1.895, 5.466, 15.837], [9.965, 9.522, 14.913], [3.477, 6.015, 12.023], [4.255, 2.426, 20.01], [9.347, 6.942, 15.111], [8.946, 9.291, 16.44], [6.303, 7.427, 14.425], [3.158, 4.164, 16.25], [6.706, 5.792, 16.35]]}, "structure_after_r2SCAN": {"cell_angstrom": [10.5, 10.5, 29.0], "elements": "O Si O O O O Si O O O Si O O O Si O O Si O Si O Si O O O Si O Si Si O Si Si O O O O Si O O O O O Si O O O O O Si Si Si Si O O O O O O O O Si O O Si Si Si O O Si O Si O Hf O O O Hf Hf Hf O O O Hf Hf O O O Hf Hf O O Hf O O O O Hf O O Hf Hf Hf O O O O O O Hf O Hf O O O O O Hf O Hf Hf O Hf O Hf O O O O O O Hf O Hf O O O O O Hf Hf O O O O O O O O Ti O Ti Ti O O O Ti O Ti Ti O Ti O O O O O Ti O", "tags": "101011110110010110111010100010111101110000100001001010100100000101101100222222211122122112121111122112221122211121212121212121212211221212111211111111111111111111111111", "positions_angstrom": [[5.317, 1.454, 12.887], [9.276, 6.598, 8.896], [1.21, 10.15, 9.959], [2.996, 5.014, 5.179], [6.883, 2.582, 11.085], [7.317, 8.312, 11.626], [10.258, 6.885, 13.565], [0.451, 0.557, 12.343], [1.563, 6.036, 6.91], [8.43, 6.214, 10.241], [0.568, 2.156, 12.19], [9.256, 2.443, 7.463], [2.486, 1.594, 8.903], [8.661, 9.586, 13.617], [8.118, 1.306, 7.352], [8.164, 0.355, 11.244], [1.839, 7.782, 11.295], [5.619, 5.34, 8.45], [3.282, 0.32, 11.38], [2.68, 0.29, 9.848], [6.935, 3.563, 13.643], [3.418, 9.474, 7.433], [10.687, 2.718, 16.434], [8.483, 7.932, 8.377], [10.277, 0.748, 18.155], [4.455, 5.193, 5.882], [5.246, 6.572, 5.519], [1.819, 4.564, 6.246], [4.811, 0.204, 11.952], [4.248, 5.209, 7.54], [0.949, 2.197, 15.135], [0.881, 3.671, 10.363], [1.033, 5.987, 13.085], [1.424, 5.176, 10.655], [0.328, 7.123, 8.842], [6.39, 5.935, 12.12], [8.429, 9.46, 11.999], [1.854, 2.642, 11.235], [0.644, 3.569, 8.75], [4.739, 2.2, 7.596], [10.146, 8.079, 6.468], [4.772, 8.794, 6.857], [7.778, 6.768, 11.615], [6.522, 4.073, 7.931], [7.016, 1.912, 6.318], [3.622, 9.763, 9.036], [6.17, 6.789, 7.978], [5.702, 0.274, 10.591], [5.922, 2.996, 6.84], [5.887, 7.631, 6.604], [7.055, 1.136, 10.355], [8.675, 8.676, 6.952], [0.578, 2.811, 13.689], [8.685, 10.321, 7.001], [10.069, 3.101, 11.228], [0.257, 4.085, 6.143], [2.465, 3.141, 6.767], [8.914, 6.456, 12.723], [2.119, 8.528, 7.286], [7.323, 1.287, 8.767], [10.026, 3.853, 7.597], [3.101, 0.407, 6.7], [5.366, 3.873, 5.58], [4.933, 5.332, 11.522], [0.922, 7.451, 7.349], [6.078, 2.832, 12.483], [4.864, 3.864, 12.132], [9.201, 5.213, 7.997], [1.973, 6.253, 11.748], [5.179, 5.353, 9.96], [3.167, 1.871, 7.448], [7.318, 8.254, 6.114], [10.258, 2.373, 22.08], [8.903, 9.377, 23.54], [3.652, 5.873, 23.55], [8.902, 5.873, 23.542], [10.271, 5.872, 22.073], [7.601, 4.12, 23.179], [10.27, 9.374, 22.072], [10.024, 5.908, 20.024], [2.26, 0.448, 17.493], [9.99, 4.329, 18.205], [2.356, 7.623, 23.18], [7.608, 7.624, 23.172], [2.146, 5.857, 19.865], [8.844, 0.637, 21.59], [6.453, 2.375, 23.608], [6.4, 5.35, 14.391], [8.795, 7.645, 19.49], [3.594, 4.116, 21.599], [1.23, 8.716, 15.976], [2.348, 0.625, 23.187], [4.718, 0.443, 17.977], [4.718, 9.37, 19.94], [7.286, 0.646, 17.931], [4.647, 4.815, 14.935], [6.139, 9.363, 18.224], [1.2, 2.373, 23.61], [6.123, 4.121, 21.795], [6.059, 2.209, 18.283], [3.328, 4.156, 19.457], [5.018, 5.874, 22.078], [0.875, 4.121, 21.797], [6.463, 5.878, 23.6], [10.338, 7.433, 18.105], [7.513, 5.937, 19.643], [3.607, 7.625, 21.596], [6.122, 0.627, 21.796], [5.006, 2.375, 22.087], [9.985, 2.474, 19.9], [3.263, 0.506, 19.437], [7.52, 9.348, 19.706], [6.464, 9.372, 23.602], [7.493, 2.291, 19.821], [6.133, 7.625, 21.784], [2.188, 9.26, 19.372], [7.601, 0.626, 23.179], [0.443, 8.397, 13.439], [5.018, 9.375, 22.08], [0.702, 9.459, 17.884], [3.644, 2.376, 23.568], [3.486, 7.566, 19.462], [8.845, 4.114, 21.591], [8.485, 4.091, 19.544], [1.211, 5.877, 23.604], [7.518, 7.682, 17.833], [3.652, 9.376, 23.552], [2.166, 2.267, 19.433], [0.874, 0.628, 21.796], [3.593, 0.637, 21.601], [6.148, 5.912, 18.135], [4.957, 7.643, 18.064], [2.35, 4.12, 23.186], [8.895, 2.375, 23.559], [4.177, 10.386, 15.211], [0.885, 7.624, 21.787], [4.326, 4.83, 17.717], [8.858, 7.626, 21.586], [8.702, 0.616, 19.463], [7.914, 7.808, 15.822], [10.025, 9.356, 19.843], [1.21, 9.371, 23.603], [6.951, 3.998, 18.088], [1.884, 4.184, 17.973], [6.356, 9.193, 16.101], [9.693, 8.8, 11.197], [2.339, 7.12, 17.765], [4.699, 2.57, 16.696], [0.575, 2.664, 18.26], [3.913, 7.669, 15.154], [0.846, 9.34, 11.527], [3.622, 1.056, 16.35], [0.692, 0.6, 15.049], [4.99, 9.389, 12.869], [4.758, 5.819, 19.935], [0.77, 5.803, 18.572], [2.556, 2.494, 15.448], [5.18, 8.849, 14.628], [2.358, 7.236, 15.95], [2.181, 5.45, 15.671], [10.267, 9.588, 14.79], [3.586, 6.056, 11.996], [4.709, 2.454, 19.808], [9.639, 6.907, 15.057], [9.294, 9.337, 16.309], [6.579, 7.445, 14.285], [3.469, 4.191, 16.135], [7.061, 5.84, 16.189]]}, "run_times": ["melt and quench of 2 cells with the learned potential PET-MAD, 64 runs (168 atoms): 2,288 to 5,323 s each on 4 vCPUs (AMD EPYC, Intel Xeon).", "r²SCAN relaxation, 128 runs (168 atoms): 71 to 881 s each on 16 vCPUs (AMD EPYC, Intel Xeon).", "HSE06 single point, 4 runs (168 atoms): 429 to 846 s each on 16 vCPUs (AMD EPYC, Intel Xeon)."]}